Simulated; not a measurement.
{"property": "capture of carriers at a defect's level", "host": "monoclinic ZrO₂", "formula": "ZrO2", "space_group": "P2_1/c", "defect": "Te on a site of O", "symbol": "Te_O", "level": "(+8/+7)", "lies_on": "site 2 of O's 2 kinds (3 Zr at a mean 2.09 Å in the crystal)", "series": ["Capture at the levels of Te_O in monoclinic ZrO₂", "Capture at the (+8/+7) level of Te_O in monoclinic ZrO₂, alone and with a neighbouring defect", "Capture at the (+8/+7) level of defects on a site of O in monoclinic ZrO₂", "Capture at the (+8/+7) level of Te on an anion's site, in several hosts"], "method": "Every value is calculated by DFT, and not measured, in our plane-wave PAW DFT code. Each is under its method's name: the screened hybrid HSE06; DD-r²SCAN, which is r²SCAN with a share of 1/ε∞ = 0.206 of unscreened exact exchange; the middle-range hybrid HISS; or plain r²SCAN, whose gap is too narrow. The cell has 144 sites, on r²SCAN's lattice, with one mean-value k-point and smooth cutoffs centred on 510 eV (HSE06 and HISS) and 540 eV (DD-r²SCAN and r²SCAN). Each charge's start came from a search of many sites, shapes and spins in r²SCAN and HSE06. HSE06 relaxed those starts. To find two states that a downhill path joins, one charge's structure is then given the other charge and relaxed. Each method relaxed both states at those spins, and followed each along the line through the minima, with closed shells kept unpolarised. Lower electronic states were searched for at both minima's structures, and not at the other points. The points take a looser SCF tolerance than the default, which moved a test's energy by under 0.2 meV. Where the carrier leaves its orbital on the defect, the difference of the two curves is extended as a straight line. Levels have Kumagai and Oba's correction (Phys. Rev. B 89, 195205), and count from that method's own band edges. The ions beyond the cell are added, as a second vibration that a point charge displaces, to the relaxation energies, Huang–Rhys factors, light, barriers and cross-sections. Cross-sections follow Alkauskas, Yan and Van de Walle (Phys. Rev. B 90, 075202), on each method's anharmonic curves. All take HSE06's electron–phonon coupling with the bands within 26 meV of the edge, uncorrected for the cell's charge, and a point charge's Sommerfeld factor at HSE06's harmonic mean mass. That analysis is by our own code. There is no spin–orbit coupling, dispersion term, vibrational entropy or narrowing of the gap by vibrations.", "lab_check": {"result": "This kind missed most of the marks that were set before it was compared with measurements. Only its levels passed. The figures are HSE06's, mostly for Si, Ge and GaN, and no gate oxide or silicon nitride was checked.", "levels": "Passed in HSE06 and DD-r²SCAN, and missed in the other two. 55 of 57 were found, and missed by 0.13 eV on average (10% of the gap), and by up to 0.67. DD-r²SCAN's missed by 0.13, HISS's by 0.18 and r²SCAN's by 0.28. Differences within a host missed by 0.14 eV, which is 90% of their mean size, though those over 0.2 eV had the right sign in 93% of pairs. The only three in oxides (Ga₂O₃ and ZnO) were all about 0.4 eV too shallow (34 to 71% of their depth). HSE06's gaps of GaN and AlN are 8% too narrow, and the other hybrids' 5 to 16% too wide. Oxides' gaps may be further off.", "relaxation_energies": "Missed. 20 were too large by 0.17 eV on average (53% of the measured mean), as an offset and not a factor, and the other hybrids' were larger still. In GaN about 0.07 eV of that comes from how the measured ones are defined. Changes within a host were good to 28%, and those over 0.1 eV had the right sign in 96% of pairs. Ten phonon energies were 37% too low, largely as they leave out the ions beyond the cell.", "light": "Missed. All 16 energies were too low, by 0.45 eV on average (17%; DD-r²SCAN's missed by 12% and HISS's by 11%) and by up to 1.3 in ZnO, though changes over 0.2 eV within a host all had the right sign. Ten widths in GaN were within 11% on average, but their order was unreliable.", "cross_sections": "Missed badly. 30 of 44 got a value. The 16 that release under three times their relaxation energy were off by a median factor of 10, and by up to 10⁵. The other 14 were off by a median factor of about 6,000, and by up to 10¹⁰ or more, nearly all too low, as were all 7 at attractive centres.", "barriers": "Missed. The cross-sections' own had a value for only 11, which missed by 0.02 eV on average, or as much as their size. Of the 16 classical barriers on the curves, 8 were under 0.1 eV, and the rest were 0.12 to 2.3 eV. So a high barrier or a small cross-section here doesn't show that the real capture is slow."}, "known_error": "A random sample, of 69 levels of 25 defects, was repeated in HSE06 in a cell about twice as large, at one k-point. In gaps over 2 eV the levels moved by 0.3% of the gap on average, the relaxation energies by 1.5% of their mean and the barriers by 5% of theirs. In narrower gaps those were 1.3%, 7% and 27%, the last mostly in a few cases. Cross-sections typically moved under twofold, but at worst by over 10⁵ (in Ge). By the later, fuller set of those repeats, about one in nine distances between the minima, and one in seven Huang–Rhys factors, moved by 10% or more. Searching 26 crossings in all coordinates changed their barriers by about 20% of their mean, and lowered 5 by over 0.1 eV. In a small cell, VASP's HSE06 repeated 172 sums of the two relaxation energies to 0.3% of their mean in the wider gaps, and to 0.5% in the narrower. In one more it ended in another electronic state, and was 55% higher. A barrier that rests on an extended curve is rough. Searching 47 defects again, with three times the random moves, found a state that was over 0.1 eV lower at 5 of their 154 stable charges (3%), all in oxides.", "definitions": "Q is the mass-weighted distance along the straight line from the higher charge's minimum (x = 0) to the lower's (x = 1). A charge's relaxation energy is its energy at the other's structure above its own minimum. Its phonon energy is from the cell's curvature along Q about that minimum, and its Huang–Rhys factor counts the phonons in its relaxation. A barrier on the curves is the least classical energy at which the two states meet, with the carrier at its band's edge. Tunnelling or a crossing off the line can make a real activation energy far lower, and a repulsive centre's field adds to it. Marcus's is (released − λ)²/4λ, for the mean relaxation energy λ, where the two are within twofold. A capture is inverted if it releases more than the final charge's relaxation energy. Light's energies are vertical ones, between the level and that band's edge. They're given where they lie in the gap and both charges keep the carrier on the defect, and don't show that it glows. A width is at half height, for a Gaussian. It takes one vibration along the line for all those in the cell, and so is narrower than they would give wherever soft and stiff ones both take part. A cross-section is for direct capture by many phonons alone, into one final structure, and is the coefficient over √(3kT/m), with the density-of-states mass. It leaves out capture through excited or hydrogen-like states, other vibrations, Auger capture and light, so a real one can be far larger. The carrier is taken to be in its band, though many oxides trap holes by themselves. A host's atom between the sites, with an empty site beside it, has sometimes just swung aside by about 1 Å, with its bonds whole. A small v is a vacancy.", "notes_with_values_in_HSE06_unless_they_name_another_method": ["In this host HSE06 traps a hole with no defect, about 0.18 eV from its band's edge. So a defect binds one only by as much as its level is deeper than that.", "Some of these results are doubtful; see the notes after them."], "band_gap_eV": {"HSE06": 5.29, "DD-r²SCAN": 6.01, "HISS": 6.14, "r²SCAN": 4.15}, "level_above_valence_band_eV": {"HSE06": 1.8, "DD-r²SCAN": 2.17, "HISS": 2.48, "r²SCAN": 0.9}, "distance_between_the_minima_u½Å": {"HSE06": 6.93, "DD-r²SCAN": 7.09, "HISS": 7.0, "r²SCAN": 7.03}, "longest_move_of_an_atom_Å": {"HSE06": 0.84, "DD-r²SCAN": 0.86, "HISS": 0.87, "r²SCAN": 0.82}, "part_of_each_relaxation_energy_from_ions_beyond_the_cell_eV": 0.27, "states": [{"charge": 8, "net_spin_μB": 0, "structure_in_HSE06": "One Zr lies between the sites, with 6 O at 1.95 to 2.34 Å. One Zr lies between the sites, with 6 O at 1.99 to 2.16 Å. One Te lies between the sites, with 6 O at 1.84 to 2.00 Å and 5 Zr at 2.93 to 3.48 Å. A 3-fold site of O is empty, 3.18 Å from the Zr, 4.50 Å from the Zr and 3.56 Å from the Te. A 7-fold site of Zr is empty, 4.80 Å from the Zr, 1.44 Å from the Zr and 2.03 Å from the Te. A 7-fold site of Zr is empty, 1.40 Å from the Zr, 4.84 Å from the Zr and 2.38 Å from the Te. Of the host's other atoms, these have drawn apart: O–Zr from 2.17 to 2.87 Å and O–Zr from 2.05 to 3.03 Å.", "relaxation_energy_eV": {"HSE06": 2.14, "DD-r²SCAN": 2.26, "HISS": 2.46, "r²SCAN": 1.84}, "phonon_energy_meV": {"HSE06": 33, "DD-r²SCAN": 34, "HISS": 36, "r²SCAN": 31}, "Huang_Rhys_factor": {"HSE06": 59.0, "DD-r²SCAN": 61.0, "HISS": 64.0, "r²SCAN": 54.0}}, {"charge": 7, "net_spin_μB": 1, "structure_in_HSE06": "One Zr lies between the sites, with 7 O at 1.95 to 2.86 Å. One Zr lies between the sites, with 6 O at 1.98 to 2.25 Å and 1 Te at 3.21 Å. One Te lies between the sites, with 5 O at 1.90 to 2.06 Å and 4 Zr at 2.99 to 3.21 Å. A 3-fold site of O is empty, 3.15 Å from the Zr, 4.59 Å from the Zr and 3.32 Å from the Te. A 7-fold site of Zr is empty, 4.75 Å from the Zr, 1.51 Å from the Zr and 1.81 Å from the Te. A 7-fold site of Zr is empty, 1.36 Å from the Zr, 4.91 Å from the Zr and 2.26 Å from the Te. Of the host's other atoms, these have drawn apart: Zr–O from 2.16 to 2.83 Å and O–Zr from 2.17 to 3.02 Å.", "relaxation_energy_eV": {"HSE06": 2.16, "DD-r²SCAN": 2.36, "HISS": 2.45, "r²SCAN": 2.06}, "phonon_energy_meV": {"HSE06": 29, "DD-r²SCAN": 29, "HISS": 30, "r²SCAN": 27}, "Huang_Rhys_factor": {"HSE06": 69.0, "DD-r²SCAN": 75.0, "HISS": 75.0, "r²SCAN": 70.0}}], "electron_capture": {"reaction": "Te_O(+8) + e⁻ → Te_O(+7)", "centre": "attractive", "energy_released_eV": {"HSE06": 3.48, "DD-r²SCAN": 3.84, "HISS": 3.66, "r²SCAN": 3.26}, "barrier_on_the_curves_eV": {"DD-r²SCAN": "not found, as the level stops moving", "HISS": "not found, as the level stops moving"}, "Marcus's_barrier_eV": {"HSE06": 0.21, "DD-r²SCAN": 0.25, "HISS": 0.15, "r²SCAN": 0.22}, "emitted_light_eV": {"HSE06": 1.32, "DD-r²SCAN": 1.48, "HISS": 1.21, "r²SCAN": 1.19}, "its_width_at_0_K_eV": {"HSE06": 0.41, "DD-r²SCAN": 0.4, "HISS": 0.4, "r²SCAN": 0.4}, "absorbed_light_that_frees_the_carrier_eV": {"HISS": 6.12}, "doubts_on_the_cross_section": "An attractive centre often captures much faster through its hydrogen-like states.", "direct_multiphonon_cross_section_at_300_K_cm²": {"HSE06": 3.4e-19, "r²SCAN": 3.5e-18}, "in_HSE06": {"coupling_eV_per_u½Å": 0.011, "coupling_taken_at": "Te_O(+7)", "Sommerfeld_factor_at_300_K": 78.0, "coefficient_at_300_K_cm³_per_s": 2.2e-12, "cross_section_cm²": {"150 K": 3.1e-19, "450 K": 7.1e-19}, "its_activation_energy_near_300_K_eV": 0.03}}, "hole_capture": {"reaction": "Te_O(+7) + h⁺ → Te_O(+8)", "centre": "repulsive", "energy_released_eV": {"HSE06": 1.8, "DD-r²SCAN": 2.17, "HISS": 2.48, "r²SCAN": 0.9}, "barrier_on_the_curves_eV": {"HSE06": 0.04, "DD-r²SCAN": 0.0, "HISS": 0.0}, "Marcus's_barrier_eV": {"HSE06": 0.01, "DD-r²SCAN": 0.0, "HISS": 0.0, "r²SCAN": 0.14}, "absorbed_light_that_frees_the_carrier_eV": {"HSE06": 3.97, "DD-r²SCAN": 4.53, "HISS": 4.92, "r²SCAN": 2.96}, "doubts_on_the_cross_section": "The coupling along the line is very weak, as it is where symmetry forbids it, so other vibrations, or a band just past the edge, may carry the capture. In HSE06 the curves cross close to the minimum at which the coupling was taken, where a coupling that is linear in the move vanishes, so the cross-section may be off tenfold or more, mostly by being too small. A point charge overstates the repulsion of so heavy or weakly screened a carrier.", "direct_multiphonon_cross_section_at_300_K_cm²": {"HSE06": "under 1e-24", "r²SCAN": "under 1e-24"}, "in_HSE06": {"coupling_eV_per_u½Å": 0.0039, "coupling_taken_at": "Te_O(+7)", "Sommerfeld_factor_at_300_K": 3.5e-13}}, "agreement_between_methods": {"the_level_lies": {"in the gap's lower half": "HSE06, DD-r²SCAN, HISS and r²SCAN"}, "the_lower_barrier_on_the_curves_is": {"the hole's": "HSE06 and r²SCAN"}, "the_electron's_capture_is": {"inverted": "HSE06, DD-r²SCAN, HISS and r²SCAN"}, "the_hole's_capture_is": {"not inverted": "HSE06, DD-r²SCAN and r²SCAN", "inverted": "HISS"}, "range_of_λ_among_the_hybrids_as_percent_of_its_mean": 13}, "atoms_in_HSE06": {"orbital_that_takes_the_carrier": "By Löwdin's projections at x = 0.5 and one k-point, which can make like atoms differ, it has 33% on Te1 (mostly s), 12% on O2 (mostly p), 12% on O4 (mostly p), 10% on O1 (mostly p) and 7% on O3 (mostly p), and 4% on the half of the atoms that is furthest from the defect.", "bonds_and_near_distances_that_change_most_Å_from_+8_to_+7": ["O1–Zr7 3.031 → 2.136", "O1–Te1 1.950 → 2.767", "O4–Zr1 3.172 → 2.855", "Zr8–O8 2.529 → 2.833", "Zr6–Te1 3.540 → 3.740", "Zr4–Te1 2.998 → 3.158"], "columns": "atom | place at x = 0, in Å from the defect's middle | move to x = 1, in Å | moments at x = 0 and 1, in μB | Bader charges likewise", "nearest_atoms": ["Te1 | 1.22 0.18 0.84 | -0.16 -0.09 -0.23 | 0.00 0.30 | 3.46 2.80", "Zr1 | -1.94 -0.28 2.24 | 0.03 -0.03 -0.03 | 0.00 0.00 | 2.67 2.68", "Zr2 | 2.23 -0.24 -2.34 | 0.12 0.10 0.01 | 0.00 0.05 | 2.68 2.62", "O1 | 2.68 0.30 -0.44 | 0.70 0.30 -0.36 | 0.00 0.06 | -1.31 -1.32", "O2 | 0.25 1.53 0.04 | -0.33 0.00 0.02 | 0.00 0.17 | -1.29 -1.25", "O3 | 2.32 -1.05 1.68 | 0.03 -0.12 -0.48 | 0.00 0.12 | -1.28 -1.25", "O4 | 0.26 -1.28 0.18 | -0.36 -0.14 0.12 | 0.00 0.12 | -1.29 -1.28", "O5 | -2.90 -1.07 0.73 | -0.06 0.02 0.01 | 0.00 0.00 | -1.32 -1.32", "O6 | 0.17 0.71 2.43 | 0.05 -0.10 -0.10 | 0.00 -0.01 | -1.33 -1.33", "O7 | 2.72 -2.09 -1.79 | 0.01 0.07 0.04 | 0.00 0.00 | -1.30 -1.30", "O8 | 2.51 1.48 1.64 | -0.06 -0.10 -0.23 | 0.00 0.06 | -1.32 -1.30", "O9 | -2.27 1.66 1.85 | -0.01 -0.02 0.03 | 0.00 0.00 | -1.32 -1.31", "O10 | 0.82 1.21 -2.60 | 0.05 0.04 0.04 | 0.00 0.01 | -1.36 -1.37", "O11 | -0.48 -1.64 2.71 | 0.00 -0.02 0.09 | 0.00 0.00 | -1.36 -1.35", "Zr3 | -0.61 2.47 -1.64 | -0.01 0.03 -0.03 | 0.00 0.01 | 2.76 2.74", "Zr4 | 4.18 -0.07 1.21 | -0.02 0.06 -0.08 | 0.00 0.01 | 2.75 2.76", "Zr5 | -1.66 2.43 3.81 | -0.01 -0.01 0.01 | 0.00 0.00 | 2.73 2.72", "Zr6 | 0.78 -0.52 4.29 | -0.02 0.02 0.01 | 0.00 0.00 | 2.73 2.74", "Zr7 | 4.52 2.44 -1.55 | -0.06 -0.13 0.08 | 0.00 0.00 | 2.75 2.76", "Zr8 | 3.56 2.28 3.80 | 0.02 0.01 0.04 | 0.00 0.00 | 2.77 2.76"]}, "curves_in_HSE06": {"columns": "x | Q in u½Å | the cell's energy in eV above its own minimum, of Te_O(+8) | of Te_O(+7). Brackets mark a point that the curve leaves out, as one charge's electrons are changing their state there or before it, and a dash one that wasn't obtained.", "points": ["-0.49 | -3.37 | 2.644 | (5.048)", "-0.38 | -2.65 | 1.442 | (3.801)", "-0.27 | -1.88 | 0.638 | 2.923", "-0.17 | -1.20 | 0.228 | 2.413", "0.00 | 0.00 | 0.000 | 1.895", "0.12 | 0.87 | 0.080 | 1.629", "0.25 | 1.73 | 0.270 | 1.347", "0.38 | 2.60 | 0.513 | 1.038", "0.50 | 3.46 | 0.775 | 0.730", "0.62 | 4.33 | 1.038 | 0.451", "0.75 | 5.19 | 1.299 | 0.222", "0.88 | 6.06 | 1.570 | 0.062", "1.00 | 6.93 | 1.875 | 0.000", "1.19 | 8.26 | 2.528 | 0.206", "1.32 | 9.13 | 3.182 | 0.649", "1.44 | 9.99 | 4.141 | 1.452", "1.56 | 10.80 | (5.447) | 2.656"]}, "host_crystal": {"primitive_cell_Å": ["5.1534 0.0000 -0.0098", "0.0000 5.2249 0.0000", "-0.8617 0.0000 5.2606"], "supercell_matrix": [[-1, -2, -1], [1, -2, 1], [-2, 1, 1]], "nearest_image_Å": 12.5, "means_over_directions_in_r²SCAN": {"optical_permittivity": 4.86, "static_permittivity": 20.1, "mean_longitudinal_optical_phonon_meV": 87}, "masses_of_one_band_and_valley_in_HSE06": {"electron": {"density_of_states": 3.1, "harmonic_mean": 1.4}, "hole": {"density_of_states": 3.3, "harmonic_mean": 2.6}}}, "notes_on_the_results": {"notes_with_values_in_HSE06_unless_they_name_another_method": ["In Te_O(+8), Te has left its site.", "In Te_O(+7), Te has left its site.", "Te_O(+7) is never the lowest charge (a negative U), by at least 1.01 eV: +8 and +6 are equal at 0.79 eV from the valence band's edge, though their lowest states and its own aren't all on one kind of site.", "When the lowest Te_O(+8) was given an electron, it relaxed to a state 0.09 eV above the lowest Te_O(+7).", "In HSE06, DD-r²SCAN, HISS and r²SCAN the charge correction of Te_O(+8) is large or fits poorly, so the level is less sure.", "In HSE06, DD-r²SCAN, HISS and r²SCAN the charge correction of Te_O(+7) is large or fits poorly, so the level is less sure.", "In HSE06, DD-r²SCAN, HISS and r²SCAN an atom moves by over 0.6 Å, so one straight vibration describes the change only roughly.", "In DD-r²SCAN and HISS the level stops moving along the line before it reaches the conduction band. An excited state, which an extended curve may follow, or other motions could still take it there, so this doesn't show that electrons are captured slowly."]}, "run_times": ["HSE06 relaxation and search for lower electronic states in our DFT code, 4 runs (144 atoms): 21 to 27 s each on one H200.", "HSE06 in our DFT code: both charges' relaxations, the points of both curves, and the searches for lower electronic states (144 atoms): 249 s on one H200.", "HSE06 relaxation of the perfect supercell, and band edges in the primitive cell, in our DFT code (144 atoms): 16 s on one H200.", "HSE06 electron–phonon couplings with the band edges in our DFT code (144 atoms): 120 s on one H200.", "DD-r²SCAN in our DFT code: both charges' relaxations, the points of both curves, and the searches for lower electronic states (144 atoms): 298 s on one H200.", "DD-r²SCAN relaxation of the perfect supercell, and band edges in the primitive cell, in our DFT code (144 atoms): 24 s on one H200.", "HISS in our DFT code: both charges' relaxations, the points of both curves, and the searches for lower electronic states (144 atoms): 347 s on one H200.", "HISS relaxation of the perfect supercell, and band edges in the primitive cell, in our DFT code (144 atoms): 33 s on one H200.", "r²SCAN in our DFT code: both charges' relaxations, the points of both curves, and the searches for lower electronic states (144 atoms): 821 s on 32 vCPUs (AMD EPYC).", "r²SCAN relaxation of the perfect supercell, and band edges in the primitive cell, in our DFT code (144 atoms): 12 s on 32 vCPUs (AMD EPYC)."]}